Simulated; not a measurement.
{"formula": "La2YIn", "space_group": "I4/mmm", "property": "plasma frequency and Fermi velocity", "method": {"name": "r²SCAN", "program": "The DFT code and BoltzTraP2 26.3.1", "known_error": "In our tests on 28 metals, its plasma frequencies missed the measured ones by 13% in the median and were mostly too high, most of all in the magnets Fe and FeSn, at 1.7 and 2.6 times the measured."}, "notes": ["BoltzTraP2 interpolated the bands from 990 irreducible k-points. The sums over the Fermi surface are at 300 K, without spin–orbit coupling. The plasma frequency is Drude's, unscreened. All electrons are taken to have one mean free path λ, which isn't calculated. Correlations that make electrons heavier are left out."], "caution": "The crystal's structure or ground state is in some doubt; see the notes after the results.", "structure": {"cell": {"a": 4.856, "c": 10.614}, "sites": [["La", "4d", 0, 0.5, 0.25], ["Y", "2a", 0, 0, 0], ["In", "2b", 0, 0, 0.5]], "relaxed_in": "r²SCAN", "starting_structure": "a calculated one from the Alexandria database"}, "values": {"plasma_frequency_eV": 3.72, "rms_fermi_velocity_1e5_m_per_s": 3.86, "resistivity_times_mean_free_path_1e-16_ohm_m2": 14.4, "lowest_plasma_frequency_eV": 3.38, "highest_plasma_frequency_eV": 3.88, "resistivity_times_mean_free_path_along_best_axis_1e-16_ohm_m2": 12.8, "resistivity_times_mean_free_path_along_worst_axis_1e-16_ohm_m2": 19.2}, "ground_state": {"method": "r²SCAN", "program": "dft", "energy_above_hull_meV_per_atom": 38, "magnetic_order": "none"}, "notes_on_the_results": {"notes": ["The plasma frequency is 3.88 eV in the ab plane and 3.38 along c, with a root mean square of 3.72. On their own k-mesh, these sums have 1.11 states per eV and atom at the Fermi level.", "The resistivity times λ is 12.8 × 10⁻¹⁶ Ω m² in the ab plane and 19.2 along c, with a harmonic mean of 14.4.", "The remaining notes are on the crystal's structure and ground state.", "Another structure of this formula, one from Alexandria in space group P4/mmm, lies 13 meV per atom below the crystal."]}, "run_times": {"this_property": ["r²SCAN single point with band energies, 6 runs (4 atoms, 400 k-points): from 13 s (bands at 66 k-points) to 34 s (bands at 320 k-points) on 4 vCPUs (Intel Xeon), summing to 2.5 min.", "r²SCAN single point with band energies (4 atoms, 400 k-points, bands at 990 k-points): 13 s on 16 vCPUs (Intel Xeon).", "BoltzTraP2, band interpolation and Boltzmann transport, 4 runs (4 atoms, 4 bands): from 5 s (66 irreducible k-points) to 11 s (990 irreducible k-points) on 4 vCPUs (AMD EPYC), summing to 26 s.", "Together these used 15 vCPU-minutes."]}}